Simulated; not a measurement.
{"formula": "RbYGeS4", "space_group": "P2_1/m", "property": "relaxed structure and formation energy", "method": {"name": "r²SCAN+rVV10", "program": "dft"}, "notes": ["A learned potential took the relaxation's first steps, and DFT finished it. No distortion of lower symmetry was looked for, except any that an order of spins or orbitals brings, so the crystal may be unstable against one.", "The hull is built from a list of measured and predicted phases of these elements, in the same method. Most of those were relaxed by a learned potential and then loosely by DFT, which in a few left the potential's cell as it was.", "In our tests the cohesive energies of 22 transition metals missed by 0.4 eV per atom on average, and a compound carries its elements' errors in proportion.", "A label such as S1 counts that element's sites, in the structure's order.", "The formation energy is relative to bcc Rb, hcp Y (ferromagnetic in r²SCAN+rVV10, unlike the real metal; the moments lower that metal by about 40 meV per Y atom), diamond Ge and orthorhombic S₈.", "Our list of phases has no other structure of this formula, so none was compared.", "The gap in r²SCAN+rVV10 is typically 20 to 30% too narrow, by our tests."], "caution": "Some of these results are doubtful; see the notes after them.", "structure": {"cell": {"a": 6.428, "b": 6.647, "c": 8.896, "beta": 108.49}, "sites": [["Rb", "2e", 0.2437, 0.25, 0.4406], ["Y", "2e", 0.2722, 0.25, 0.9487], ["Ge", "2e", 0.7213, 0.25, 0.829], ["S", "2e", 0.9187, 0.25, 0.67], ["S", "2e", 0.9357, 0.25, 0.0765], ["S", "4f", 0.4896, 0.506, 0.7942]], "relaxed_in": "r²SCAN+rVV10", "before_relaxation": {"source": "a calculated one from the Alexandria database", "space_group": "P2_1/m", "cell": {"a": 6.524, "b": 6.761, "c": 9.122, "beta": 107.8}, "sites": [["Rb", "2e", 0.2366, 0.25, 0.4382], ["Y", "2e", 0.276, 0.25, 0.9507], ["Ge", "2e", 0.7279, 0.25, 0.8349], ["S", "2e", 0.9287, 0.25, 0.6799], ["S", "2e", 0.9407, 0.25, 0.0756], ["S", "4f", 0.4959, 0.5034, 0.8]]}}, "values": {"formation_energy_eV_per_atom": -1.475, "energy_above_hull_meV_per_atom": 0, "cohesive_energy_eV_per_atom": 4.55, "band_gap_eV": 2.5, "gap_is_direct": false, "least_direct_gap_eV": 2.61, "density_g_per_cm3": 3.46, "volume_Å3_per_atom": 25.75, "magnetic_order": "none", "dimensions_of_bonding": 3, "is_polar": false, "nearest_neighbours_Å": {"Ge–S": 2.18, "Y–S": 2.74, "Rb–S": 3.22}, "neighbours": {"Rb": "8 S at 3.22 to 3.53 Å [1 more S at 4.17 Å]", "Y": "8 S (6 at 2.74 to 2.83 and 2 at 3.56 Å) and 2 Ge at 3.36 and 3.38 Å [1 more S at 4.05 Å]", "Ge": "4 S (1 at 2.18, 1 at 2.20 and 2 at 2.22 Å) [GeS₄ tetrahedron, angles 100 to 114°]", "S1": "1 Ge at 2.18 Å, 1 Y at 2.78 Å and 3 Rb (1 at 3.35 and 2 at 3.53 Å)", "S2": "1 Ge at 2.20 Å, 3 Y (1 at 2.74 and 2 at 3.56 Å) and 1 Rb at 3.22 Å", "S3": "1 Ge at 2.22 Å, 2 Y at 2.82 and 2.83 Å and 2 Rb at 3.48 and 3.49 Å"}, "shortest_distances_of_other_pairs_Å": {"Rb–Ge": 3.83}, "lowest_mixture_of_other_formulas": [{"formula": "Rb2Ge2S5", "space_group": "C2/c", "share_of_atoms": 0.643, "formation_energy_eV_per_atom": -0.922, "structure_is_from": "the Materials Project"}, {"formula": "Y2S3", "space_group": "Pnma", "share_of_atoms": 0.357, "formation_energy_eV_per_atom": -2.427, "structure_is_from": "the Materials Project"}], "energy_above_that_mixture_meV_per_atom": -15}, "notes_on_the_results": {"notes": ["In a separate calculation of its elastic constants at 0 K, a strain lowered the structure's energy, so it came out mechanically unstable. These values are for it undistorted.", "Through its 8 S, Y shares edges with 4 Y and 4 Ge, and corners with 2 Y. Through its 4 S, Ge shares edges with 4 Y. That count leaves out Rb.", "The Y₂S₃ in the mixture lies 10 meV per atom below a measured form, which is in space group P2_1/m (COD 4030479).", "The relaxed crystal is itself among the listed phases, one from Alexandria.", "No moments survive from a start with parallel spins.", "The band gap is indirect, from Γ to the zone-boundary point k = (0.5, 0, 0). The least direct gap lies at Γ. Here k is in the reciprocal axes of the conventional cell."], "on_the_method": {"known_error": "On compounds with a large volume per atom in our tests, it missed measured formation enthalpies by 0.06 eV per atom and volumes by 1.7% on average. Its competing phases and elements may have used any of our builds. Put on one zero, their energies agreed within 0.13 meV per atom in nine of ten, but about one magnetic run in fifty ended in another state."}}, "run_times": {"relaxation_and_ground_state": ["The learned potential PET-MAD, first guess at the structure, which DFT may not use (14 atoms): 11 s on 4 vCPUs (Intel Xeon).", "r²SCAN+rVV10 single point (14 atoms, 24 k-points, spin-polarised): 21 s on 4 vCPUs (Intel Xeon).", "r²SCAN+rVV10 single point (14 atoms, 120 k-points): 10 s on 16 vCPUs (Intel Xeon).", "r²SCAN+rVV10 relaxation (14 atoms, 24 k-points, 6 steps): 10 s on 16 vCPUs (Intel Xeon).", "r²SCAN+rVV10 single point with band energies, 2 runs (14 atoms, 24 k-points): 4 s (bands at 22 k-points) and 5 s (bands at 75 k-points) on 16 vCPUs (AMD EPYC).", "Together these used 9.9 vCPU-minutes."]}}